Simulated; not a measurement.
{"formula": "Na4AuTl", "space_group": "Fmmm", "property": "electric field gradients and quadrupole couplings", "method": {"name": "r²SCAN", "program": "dft", "known_error": "These runs use's own PAW data, which differ from the ground state's."}, "notes": ["The gradients are for atoms at rest. Vzz is the tensor's principal value of largest size. A coupling is the size of eQVzz/h, for the isotope's tabulated quadrupole moment Q (Stone, IAEA, INDC(NDS)-0833, 2021). A site's number counts its element's sites in the structure's order.", "Spin–orbit coupling is left out, which can move the gradients at and beside Au and Tl. In our tests it moved some heavy elements' by next to nothing, and Bi's in Bi₂Se₃ by over half.", "We haven't compared a gradient at Tl with measurement, so the known error doesn't cover it."], "caution": "Some of these results are doubtful; see the notes after them.", "values": {"sites": {"Na1": {"Vzz_1e21_V_per_m2": 0.44, "asymmetry": 0.23, "isotope": "23Na", "quadrupole_coupling_size_MHz": 1.09, "highest_NQR_line_MHz": 0.552}, "Na2": {"Vzz_1e21_V_per_m2": -0.92, "asymmetry": 0.93, "isotope": "23Na", "quadrupole_coupling_size_MHz": 2.31, "highest_NQR_line_MHz": 1.31}, "Na3": {"Vzz_1e21_V_per_m2": -0.63, "asymmetry": 0.33, "isotope": "23Na", "quadrupole_coupling_size_MHz": 1.59, "highest_NQR_line_MHz": 0.807}, "Au": {"Vzz_1e21_V_per_m2": -36.3, "asymmetry": 0.03, "Vzz_axis": "along a (towards a neighbouring Au)", "isotope": "197Au", "quadrupole_coupling_size_MHz": 480, "highest_NQR_line_MHz": 240}, "Tl": {"Vzz_1e21_V_per_m2": -10.1, "asymmetry": 0.1}}}, "structure": {"cell": {"a": 5.485, "b": 9.877, "c": 23.288}, "sites": [["Na", "8h", 0, 0.164, 0], ["Na", "8i", 0, 0, 0.2949], ["Na", "16m", 0, 0.1676, 0.138], ["Au", "8f", 0.25, 0.25, 0.25], ["Tl", "8i", 0, 0, 0.4343]], "relaxed_in": "r²SCAN", "starting_structure": "a calculated one from the Materials Project"}, "ground_state": {"method": "r²SCAN", "program": "dft", "energy_above_hull_meV_per_atom": 1, "magnetic_order": "none"}, "notes_on_the_results": {"notes": ["By Löwdin's projections in the DFT code, Au's d orbitals hold 9.85 electrons, and dxy + dx²−y² − (dxz + dyz)/2 − dz² is +0.07, with z along the axis of Vzz. These counts move charge from anions to cations, so they compare only between sites with like neighbours, and to about 0.03 electron. A positive imbalance makes Vzz more positive, but uneven p orbitals, which aren't counted, often outweigh it.", "The gradient at Au is less sure than the known error says. Those of linear gold(I) were 11 to 38% too small, and those of square-planar gold(III) up to 1.9 mm/s off, most of all where the measured one is near zero.", "At Na1, Na2, Na3 and Tl, a coarser mesh of k-points may change the gradient by up to a quarter, or by 0.04 × 10²¹ V/m² where it is small.", "Where the asymmetry is near 1, Vzz's sign and axis say little."]}, "run_times": {"this_property": ["r²SCAN single point with electric field gradients (12 atoms, 768 k-points): 96 s on 4 vCPUs (Intel Xeon).", "r²SCAN single point with electric field gradients on a coarser k-mesh as a check (12 atoms, 320 k-points): 61 s on 4 vCPUs (Intel Xeon).", "r²SCAN single point (12 atoms, 320 k-points): 13 s on 16 vCPUs (AMD EPYC).", "Together these used 14 vCPU-minutes."]}}